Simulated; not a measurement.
{"formula": "Tl3NbS4", "space_group": "P-1", "property": "Bader charges", "method": {"name": "r²SCAN+rVV10, with Bader's analysis of the density", "program": "our DFT code", "known_error": "In our tests on over 100 crystals, our DFT code's and VASP's mean charges of an element differed by 0.01 e in the median, and by about 0.3 e at most, in perchlorates, where our DFT code's match a calculation with all the electrons."}, "notes": ["A Bader charge is not an oxidation state: in a salt it's usually smaller, and in an alloy it also counts how the atoms share the space.", "Our own script averages the atoms' charges, and gives any maximum of the density on a bond between two like atoms of a non-metal or metalloid to those atoms.", "The values leave out spin–orbit coupling.", "The remaining notes are on the crystal's structure and ground state.", "The gap in r²SCAN+rVV10 is typically 20 to 30% too narrow, by our tests.", "With spin–orbit coupling a gap in r²SCAN+rVV10 is usually too narrow, so it needn't be nearer the real one than the gap without."], "values": {"mean_charges_e": {"Tl": 0.62, "Nb": 1.91, "S": -0.94}, "mean_basin_volumes_Å3": {"Tl": 30.1, "Nb": 14.0, "S": 29.8}}, "structure": {"cell": {"a": 6.355, "b": 6.389, "c": 11.556, "alpha": 94.67, "beta": 95.64, "gamma": 105.58}, "sites": [["Tl", "2i", 0.0364, 0.0405, 0.2799], ["Tl", "2i", 0.2485, 0.7554, 0.0025], ["Tl", "2i", 0.2774, 0.7353, 0.4962], ["Nb", "2i", 0.4587, 0.4683, 0.7547], ["S", "2i", 0.1835, 0.5362, 0.2355], ["S", "2i", 0.2798, 0.2936, 0.5759], ["S", "2i", 0.2936, 0.2987, 0.9024], ["S", "2i", 0.4606, 0.8255, 0.7638]], "relaxed_in": "r²SCAN+rVV10", "starting_structure": "a calculated one from the Open Quantum Materials Database"}, "ground_state": {"method": "r²SCAN+rVV10", "program": "our DFT code", "energy_above_hull_meV_per_atom": 0, "magnetic_order": "none"}, "run_times": {"this_property": ["Our DFT code, r²SCAN+rVV10 single point with Bader charges (16 atoms, 100 k-points): 26 s on 16 vCPUs (Intel Xeon)."]}}